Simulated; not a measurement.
{"film": "amorphous In–Ga–Zn oxide (In:Ga:Zn = 1:3:2)", "defect": "one added H", "series": "Added H atoms in amorphous In–Ga–Zn oxide (In:Ga:Zn = 1:3:2), from site to site", "method": "Plane-wave PAW DFT in our DFT code, at the one k-point (¼, ¼, ¼) and at the film's own fixed lattice. r²SCAN found the structures, with the middle of a smooth cutoff at 330 eV in the searches and then at 540 eV. HSE06, DD-PBE0 and HISS are single points at those structures, at 510 eV. DD-PBE0 has 1/ε∞ = 0.294 of exact exchange, by the film's calculated ε∞, and HISS is a double range-separated hybrid. An even number of electrons was relaxed without spin, and then tested for a lower magnetic state in r²SCAN, but in the hybrids only at saddles with a narrow gap. \"HSE06, relaxed\" is no single point, but has each structure converged again in HSE06. At each charge DFT relaxed starting structures about the site, and for a full shell that stayed there a learned potential proposed more. The lowest form at the site was taken, which needn't be the lowest in the cell. Where hops were searched, it then settled, step by step, into any lower minimum that it reaches with its electrons kept, either over less than 0.2 eV or, if that minimum is no hop away, by a way no higher than its lowest hop. Values are for the settled form unless they say otherwise. H was searched throughout one sphere, of radius 3.5 Å about an O, so its forms lie at different places. At +1 it's a hydroxyl. At −1 it was searched as H⁻ on metal, and separately as a hydroxyl beside two electrons that metals trap within 4.2 Å of the H, and a level takes the lower of those in each method unless it says otherwise. That second search mostly began by drawing two metals together as the O between them made way. It had no learned potential, hops or settling, so how fast its form arises is unknown, and charge 0 wasn't started from it. A formation energy has the Fermi level at the conduction edge, counts O from ½O₂ and H from ½H₂ at rest, and has Kumagai and Oba's correction for a charge's images. A level (q/q′) is the Fermi level at which those charges tie. Levels are counted from the same method's conduction edge in the perfect cell, with its atoms at rest, so a negative one is in the gap and a positive one in the band. That edge is at Γ, from a 2×2×2 mesh. Electrons that spread over more than a quarter of the atoms are the band's, and give no value. Atoms' shares and charges, lengths and harmonic wavenumbers are r²SCAN's. A free energy adds the ideal gas and three modes for each atom that comes or goes, and no other change in the film's vibrations or edges. To see whether the glass itself had relaxed, each full shell's form was undone, with any missing O put back in the best of up to 25 holes. A form one hop away wasn't, and may include such a gain. It's the end of one of the lowest few hops, and others may end lower. In, Ga and Zn count as bonded to O within 2.65, 2.35 and 2.5 Å, and to H within 2.45, 2.2 and 2.25. A bond to O is broken or made if it passes that by 0.15 Å on both sides. Coordinates are in Å from the O, the vacant site, the H or the middle of two H.", "film's_making": "The film is modelled by 8 cubic, periodic and stoichiometric cells of 168 atoms, with no surface and no hydrogen of their own. A learned potential cooled each from a melt, at 10 K/ps from 1,900 to 700 K, at no pressure. r²SCAN relaxed the cells to zero pressure, though a cube keeps a shear stress of about 1 GPa, and aged them: it put a vacancy (neutral, and +2) or a proton at each O, or a hydride beside each metal atom, relaxed, undid that and relaxed again, and kept any form that was over 0.04 eV lower with no O–O or metal–metal bond. A wider search can still find lower ones. A sputtered or ALD film isn't made so, and its structure may differ.", "known_errors": "At 34 sites r²SCAN's search was repeated with twice the effort and another seed. Of their 60 forms, 49 kept their energy within 0.05 eV. Seven came out lower, by up to 0.4 eV (about 30% of r²SCAN's gap), and four higher, by up to 0.75. Forms in five compositions were relaxed again in cells eight times as large, in r²SCAN at the lower cutoff and with no new search. Some bare vacancies then gave their electrons to the band, and fell by 0.4 to 1.5 eV (30% of r²SCAN's gap or more), so the small cell can hold forms that a film wouldn't. They were all three neutral ones whose filled level lay within 0.3 eV of the conduction edge, three of 13 from there to 0.7, and seven of nine at +1 within 0.6, but none of 13 deeper forms. With electrons kept at the defect, 39 levels moved by 0.05 eV (root mean square; 4% of that gap), and 81 formation energies by 0.06, but 20 others, in which more than five atoms move over 0.5 Å, by 0.18 (15%). At the same structures, 16 r²SCAN levels differed in VASP by 0.04 eV, and 40 formation energies by 0.07 (root mean squares; 3 and 5% of the gap). From each method's conduction edge, 29 levels lay on average 0.57 eV higher in r²SCAN than in the RPA with G₀W₀'s edge, and 0.40 higher in HSE06 (19 and 14% of G₀W₀'s gap). DD-PBE0's and HISS's differed from the RPA's by 2 and 5% of it (root mean squares), though their gaps are 17% wider. Those tests were made before the hydroxyl was searched at −1. With about twice the starts its energy stayed within 0.05 eV at 17 of 24 sites, fell at six, by up to 0.3 eV (about 25% of r²SCAN's gap), and rose at one, by 0.4. A site then also starts from the whole cell's other minima, which lowered about one in eight, by a median of 0.3 eV and up to 1.2. Others may be missed by as much. In cells eight times as large, 20 forms with two electrons trapped beside one H were relaxed again too. Five of the nine whose filled level lay over r²SCAN's conduction edge or within 0.3 eV of it gave them to the band, but none of 11 deeper ones. With their electrons kept, their levels moved by 0.05 eV (root mean square; 3% of r²SCAN's gap). With the hydroxyl, 13 r²SCAN levels differed in VASP by 0.02 eV (2% of the gap), and 11 lay on average 0.57 eV over the RPA's, HSE06's 0.36 over, DD-PBE0's 0.04 under and HISS's 0.06 over (19, 12, 1 and 2% of G₀W₀'s gap). The correction for images puts its whole charge at the H, which by a model of two point charges lowers its level by about 0.02 eV.", "lab_check": "We found no measured thermodynamic level or formation energy of this defect in an amorphous film, so those and their trends with composition are unchecked. r²SCAN and HSE06 make H a shallow donor in crystalline ZnO, In₂O₃ and β-Ga₂O₃, as H or muonium is observed to be, while DD-PBE0 and HISS put its (+1/−1) level 0.3 eV under β-Ga₂O₃'s conduction edge. In dense amorphous InGaZnO₄ each method makes the lowest H⁺ stabler than the lowest H⁻ up to the conduction edge, in all eight cells, and in HSE06 no neutral atom was stable at any of 58 sites, as measured carriers and muons imply. A hydroxyl beside two trapped electrons, which was searched after that check, is stabler than the cell's lowest H⁺ at the edge in one of them in DD-PBE0 and HISS, and in none in r²SCAN or HSE06. With no bar set, H⁻'s filled level there (at the 50 or so sites where it stood out from the valence band) was on average 27% shallower in HSE06 than a measured state that grows with H but may be OH's, and 3 to 6% deeper in HISS and DD-PBE0. Five of hydrogen's harmonic wavenumbers in crystalline ZnO and In₂O₃ were 5.3% from measured ones in r²SCAN (root mean square, with the stretches' anharmonicity taken out), which just misses our bar of 5%. HSE06's gap of amorphous InGaZnO₄ is 21% under measured ones, and DD-PBE0's and HISS's are 8 to 9% over.", "cell": {"atoms": "In12 Ga36 Zn24 O96", "side_Å": 12.78, "film's_density_g/cm³": 5.48}, "site": "cell 3, site 72, an O that was chosen at random, apart from its cell's others", "cell's_gap_eV": {"r²SCAN": 1.78, "HSE06": 2.94, "DD-PBE0": 4.08, "HISS": 3.87, "HSE06, relaxed": 3.0}, "calculated_static_permittivity_in_the_correction": 11.3, "charges": [{"charge": "+1", "starting_structures": "61, of which 13 went to another place or bonding", "hydrogen_is": "a hydroxyl", "hydrogen": [{"nearest_O_Å": 0.971, "next_O_Å": 2.12, "between_those_O_Å": 2.68, "nearest_O's_metals": "Zn at 2.08 Å (5 O), In at 2.27 Å (6 O), In at 2.32 Å (6 O)", "Bader_charge_e": 0.57}], "from_the_chosen_site_Å": 3.29, "film's_change": {"furthest_move": "Zn by 0.59 Å", "move_over_0.5_Å": "1 Zn and 1 O", "bonds_broken": "1 Ga–O", "bonds_made": "2 Zn–O"}, "atoms_within_3.5_Å_xyz": "H 0.00 0.00 0.00; O 0.82 0.49 -0.16; O -1.20 -0.34 -1.72; Zn 0.03 2.40 0.17; In 0.85 -0.52 -2.24; O -0.97 -2.43 0.51; In 2.61 -0.48 0.85; O -2.04 1.97 0.27; Ga -2.03 -1.82 -0.92; Zn -0.44 -1.81 2.23; O 1.36 -1.12 2.51; Ga 0.71 0.76 2.95; Ga -2.64 1.03 -1.35; O 0.04 2.35 2.11; O -1.05 -0.07 3.01; O 2.68 -1.37 -1.16; Zn -2.32 1.13 2.13; O 0.42 -2.70 -1.98", "H's_wavenumbers_cm⁻¹": [3654, 917, 695], "formation_energy_eV": {"r²SCAN": -0.53, "HSE06": -0.3, "DD-PBE0": 0.16, "HISS": 0.07, "HSE06, relaxed": -0.26}, "of_which_the_images'_correction_in_r²SCAN_eV": 0.12, "to_add_for_a_free_energy_eV": {"for its H, against 0.05 bar of H₂": {"100 °C": 0.44}}}, {"charge": "0", "searched_without": "any start from the hydroxyl beside trapped electrons, which with one electron may be a form too, and the lowest", "starting_structures": "2, of which 2 gave electrons to the conduction band", "no_form": "r²SCAN found none here, and the hybrids weren't tried."}, {"charge": "−1", "searched_as": "H⁻ on metal", "starting_structures": "45, of which 14 went to another place or bonding and 6 gave electrons to the conduction band", "hydrogen_is": "H on metal", "hydrogen": [{"nearest_O_Å": 2.677, "its_metals": "Zn at 1.87 Å (3 O), In at 1.95 Å (5 O)", "Bader_charge_e": -0.5}], "from_the_chosen_site_Å": 3.11, "film's_change": {"furthest_move": "O by 1.95 Å", "move_over_0.5_Å": "4 O, 1 Zn and 1 Ga", "bonds_broken": "3 In–O, 1 Ga–O and 1 Zn–O", "bonds_made": "3 Ga–O and 2 Zn–O"}, "atoms_within_3.5_Å_xyz": "H 0.00 0.00 0.00; Zn -0.70 1.70 -0.35; In 1.79 -0.65 0.39; Ga 0.10 0.62 2.49; O 0.08 1.67 -2.09; O 0.81 -1.28 2.24; O -0.53 2.18 1.51; O 1.65 -1.45 -1.64; In 0.20 -0.30 -2.74; O 1.82 1.07 1.81; Zn -0.92 -1.98 1.76; O -1.82 -0.58 -2.15; O -1.65 -0.24 2.55; O -1.79 -2.66 0.23; O 3.03 1.04 -0.40; O -2.71 1.75 -0.20", "H's_wavenumbers_cm⁻¹": [1232, 839, 766], "highest_filled_Kohn–Sham_level_with_over_8%_on_H,_where_near_or_over_the_valence_edge_eV": {"HSE06": -2.51, "DD-PBE0": -3.61, "HISS": -3.36, "HSE06, relaxed": -2.51}, "formation_energy_eV": {"r²SCAN": 0.96, "HSE06": 0.78, "DD-PBE0": 0.33, "HISS": 0.49, "HSE06, relaxed": 0.74}, "of_which_the_images'_correction_in_r²SCAN_eV": 0.12}, {"charge": "−1", "searched_as": "a hydroxyl beside two trapped electrons", "starting_structures": "97, of which 7 trapped their charge elsewhere in the film, 24 gave electrons to the conduction band and 26 went to another place or bonding. The structure given was relaxed from a minimum of another search in this cell", "hydrogen_is": "a hydroxyl", "hydrogen": [{"nearest_O_Å": 0.969, "next_O_Å": 2.23, "between_those_O_Å": 2.89, "nearest_O's_metals": "Zn at 2.12 Å (5 O), In at 2.26 Å (6 O), In at 2.36 Å (6 O)", "Bader_charge_e": 0.56}], "trapped_electrons": {"of_the_highest_filled_level": "Ga with 3 O has 23% (and gains 0.70 e), Zn with 3 O has 19% (and gains 0.41 e)", "closest_of_those_metals": "Ga–Zn at 2.37 Å, against 3.49 in the perfect film"}, "from_the_chosen_site_Å": 2.98, "film's_change": {"furthest_move": "Ga by 1.32 Å", "move_over_0.5_Å": "1 Ga, 6 O and 3 Zn", "bonds_broken": "1 Ga–O and 1 Zn–O", "bonds_made": "2 In–O, 1 Ga–O and 3 Zn–O"}, "atoms_within_3.5_Å_xyz": "H 0.00 0.00 0.00; O -0.73 -0.57 0.29; O 2.09 -0.12 0.76; O 0.23 2.13 0.89; Zn -1.82 1.15 0.87; In 0.88 -1.85 1.45; O 0.81 -0.77 -2.27; Zn 2.25 0.65 -1.02; In -0.94 -1.85 -1.56; Ga 1.36 1.29 2.11; O 0.86 -2.76 -0.47; O -1.83 2.14 -0.82; O 0.74 -0.25 2.88; Ga -0.11 2.85 -0.90; O 1.32 2.07 -1.75; O -1.67 1.05 2.86", "H's_wavenumbers_cm⁻¹": [3689, 883, 735], "trapped_electrons'_Kohn–Sham_level_eV": {"r²SCAN": -0.19, "HSE06": -0.75, "DD-PBE0": -1.72, "HISS": -1.24}, "formation_energy_eV": {"r²SCAN": 0.78, "HSE06": 0.72, "DD-PBE0": 0.3, "HISS": 0.56}, "of_which_the_images'_correction_in_r²SCAN_eV": 0.09, "relaxed_at_+1,_in_r²SCAN_at_the_lower_cutoff": {"over_the_form_given_at_+1_eV": 0.14, "film's_furthest_atom_from_its_first_place_Å": 0.6}}], "level_(+1/−1)_from_the_conduction_edge_eV": {"r²SCAN": 0.66, "HSE06": 0.51, "DD-PBE0": 0.07, "HISS": 0.21}, "that_level_with_each_form_at_−1_eV": {"searched as H⁻ on metal": {"r²SCAN": 0.75, "HSE06": 0.54, "DD-PBE0": 0.08, "HISS": 0.21, "HSE06, relaxed": 0.5}, "searched as a hydroxyl beside two trapped electrons": {"r²SCAN": 0.66, "HSE06": 0.51, "DD-PBE0": 0.07, "HISS": 0.24}}, "stable_charge_at_the_conduction_edge,_before_any_hop": {"r²SCAN": "+1", "HSE06": "+1", "DD-PBE0": "+1", "HISS": "+1"}, "those_methods_agree_on_it": true, "notes": ["In the first form at −1, the film doesn't go back once the defect is undone, but in r²SCAN stays 0.39 eV over where it began.", "In the second form at −1, in r²SCAN, the highest filled level lies over the conduction edge or within 0.3 eV of it, so in a larger cell the band may take its electrons.", "In the second form at −1, relaxing in HSE06 led to another structure, with a move of 0.8 Å, so that has no value."], "note_on_the_runs": "A run of rough relaxations has up to four, with the time of all and the steps of the longest.", "run_times": ["rough r²SCAN relaxations of a search, in our DFT code, 35 runs (168 to 169 atoms): 53 to 598 s each on 8 vCPUs (AMD EPYC, Intel Xeon).", "relaxations with a learned potential, and not DFT, 2 runs (169 atoms): 4 to 7 s each on one shared H100.", "r²SCAN relaxation and single point, in our DFT code, 7 runs (168 to 169 atoms): 169 to 269 s each on 8 vCPUs (AMD EPYC).", "single points in HSE06, DD-PBE0, HISS, with the search for lower states, in our DFT code, 3 runs (168 to 169 atoms): 39 to 50 s each on one H200.", "HSE06 relaxation and single point, in our DFT code, 3 runs (168 to 169 atoms): 19 to 28 s each on one H200.", "r²SCAN force constants by finite differences, in our DFT code, 3 runs (169 atoms): 221 to 599 s each on 8 vCPUs (AMD EPYC).", "the molecule H₂ in each method, in our DFT code (2 atoms): 68 s on one H200.", "rough r²SCAN relaxations of a search, in our DFT code, 27 runs (168 to 169 atoms): 148 to 3,807 s each on 4 vCPUs (AMD EPYC, Intel Xeon).", "single points in HSE06, DD-PBE0, HISS, with the search for lower states, in our DFT code (169 atoms): 50 s on one H100.", "HSE06 relaxation and single point, in our DFT code (169 atoms): 37 s on one H100.", "single points in r²SCAN, HSE06, DD-PBE0, HISS, with the search for lower states, in our DFT code (168 atoms): 130 s on one H200.", "single points in HSE06, with the search for lower states, in our DFT code (168 atoms): 36 s on one H200."]}